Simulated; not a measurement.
{"formula": "Ca3GeO", "space_group": "Pnma", "property": "effective masses", "method": {"name": "r²SCAN without spin–orbit coupling or phonons, as the bare bands' conductivity masses, averaged over each edge's carriers at 300 K", "program": "The DFT code and BoltzTraP2 26.3.1", "known_error": "In our tests against HSE06 with spin–orbit coupling, r²SCAN's mean masses were 8% off for the electrons of 12 semiconductors and 13% off for the holes of nine, which were mostly too light."}, "notes": ["A carrier's mass is the harmonic mean over directions.", "The distance to the next band is the least at one k-point, among the states within 0.1 eV of the edge."], "caution": "The crystal's structure or ground state is in some doubt; see the notes after the results.", "values": {"electron_mass_mₑ": 0.18, "electron_masses_by_direction_mₑ": {"along b": 0.17, "along a": 0.18, "along c": 0.19}, "electron_density_of_states_mass_mₑ": 0.35, "effective_density_of_conduction_states_at_300_K_per_cm3": 5.2e+18, "conduction_bottom_at": "Γ", "distance_to_the_next_conduction_band_eV": 0.01, "hole_mass_mₑ": 0.17, "hole_masses_by_direction_mₑ": {"along b": 0.15, "along c": 0.17, "along a": 0.18}, "hole_density_of_states_mass_mₑ": 0.34, "effective_density_of_valence_states_at_300_K_per_cm3": 5e+18, "valence_top_at": "Γ", "distance_to_the_next_valence_band_eV": 0.0}, "structure": {"cell": {"a": 6.649, "b": 9.413, "c": 6.669}, "sites": [["Ca", "4c", 0.002, 0.25, 0.0383], ["Ca", "8d", 0.2351, 0.0195, 0.7351], ["Ge", "4c", 0.4933, 0.25, 0.9989], ["O", "4a", 0, 0, 0]], "relaxed_in": "r²SCAN", "starting_structure": "a calculated one from the Alexandria database"}, "ground_state": {"method": "r²SCAN", "program": "dft", "energy_above_hull_meV_per_atom": 0, "magnetic_order": "none"}, "notes_on_the_results": {"notes": ["The remaining notes are on the crystal's structure and ground state.", "In r²SCAN, a gap as narrow as this crystal's is often half the real one, or less."]}, "run_times": {"this_property": ["r²SCAN single point with band energies, 6 runs (20 atoms, 72 k-points): from 11 s (bands at 36 k-points) to 26 s (bands at 320 k-points) on 16 vCPUs (AMD EPYC), summing to 2.0 min.", "BoltzTraP2, band interpolation and Boltzmann transport (20 atoms, 5 bands, 537 irreducible k-points): 16 s on 4 vCPUs (AMD EPYC).", "Together these used 34 vCPU-minutes."]}}